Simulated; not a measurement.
{"formula": "TbPt2Si", "space_group": "Pnma", "property": "surface energy and work function", "of": {"face": "(1 0 1)", "termination": "Tb, with Tb at 0.23 Å and Pt2Si at 0.54 Å beneath it as cut"}, "method": {"name": "r²SCAN on a slab", "program": "our DFT code", "known_error": "In our r²SCAN tests, work functions were 0.2 eV too low on average and up to 0.7 (37 faces of 16 crystals), and five elements' mean surface energies within 21% of measurement; compounds' are untested."}, "notes": ["The surface stress is rough: in our test on one face of a metal, it went from 0.8 to 1.9 N/m with the mesh and the thickness.", "The cut breaks 25.2 Tb–Pt (3.00 to 3.51 Å), 9.5 Tb–Si (2.97 to 2.99 Å), 6.3 Pt–Pt (3.03 Å) and 6.3 Pt–Si (2.50 Å) bonds per nm², for the two new faces together.", "The slab is bare and stoichiometric. A learned potential (PET-OMat) chose its cut and starting positions, from which r²SCAN relaxed it. A reconstruction may have been missed, and no other thickness was tried.", "The values leave out spin–orbit coupling.", "The remaining notes are on the crystal's structure and ground state.", "Tb is calculated as trivalent, with its 4f electrons held in the core, so their moment and levels are left out. Its PAW file is pslibrary's, regenerated with an added f projector that was set by agreement with VASP.", "The ground state's values with spin–orbit coupling are our DFT code's without it, plus the changes that VASP finds in r²SCAN, since our DFT code can't add it with our PAW files that hold 4f electrons in the core."], "values": {"surface_energy_J_per_m2": 1.43, "work_function_eV": 3.07, "tensile_surface_stress_averaged_over_directions_N_per_m": 0.7, "outer_atoms_move_out_from_slab_middle_A": {"Tb": -0.14}}, "structure": {"cell": {"a": 7.32, "b": 6.916, "c": 5.531}, "sites": [["Tb", "4c", 0.0266, 0.25, 0.138], ["Pt", "8d", 0.1802, 0.051, 0.5907], ["Si", "4c", 0.378, 0.25, 0.862]], "relaxed_in": "r²SCAN", "starting_structure": "a calculated one from the Materials Project", "slab": {"atoms": 48, "thickness_A": 13.2, "surface_cell": {"a": 6.92, "b": 9.17, "gamma": 90.0}}}, "ground_state": {"method": "r²SCAN", "program": "our DFT code", "energy_above_hull_meV_per_atom": 0, "magnetic_order_without_4f_moments": "none"}, "run_times": {"this_property": ["The learned potential PET-OMat, first guess at the structure, which DFT may not use (16 atoms): 11 s on 4 vCPUs (AMD EPYC).", "The learned potential PET-OMat, screening and relaxations of candidate slabs, 3 runs (at most 112 atoms): from 56 s (1 face) to 3.7 min (13 faces) on 16 vCPUs (AMD EPYC), summing to 5.7 min.", "Our DFT code, r²SCAN relaxation in a fixed cell, 5 runs (cell with vacuum): from 26 s to 3.4 min (both of those: 32 atoms, 35 k-points, 6 steps) on 16 vCPUs, summing to 8.3 min.", "Our DFT code, r²SCAN single point, 8 runs: from 22 s (16 atoms, 800 k-points) to 1.8 min (32 atoms, 80 k-points, cell with vacuum) on 16 vCPUs, summing to 6.8 min.", "Together these used 5.5 vCPU-hours.", "These runs were for 5 cuts of its faces together."]}}